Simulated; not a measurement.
{"formula": "ZrSe2", "space_group": "P-3m1", "property": "the optical frequencies, with the atoms that move in each", "method": {"name": "lattice dynamics at Γ, starting from the crystal as relaxed in BEEF-vdW", "program": "VASP 6.6.1", "run_in": "BEEF-vdW", "as_run": ["VASP calculated the vibrations at Γ from displacements in BEEF-vdW, for the relaxed crystal."], "in_general": "The harmonic frequencies at the zone centre of the primitive cell are calculated in the ground state's own method and magnetic order, for a metal or an insulator. They leave out the longitudinal shift, anharmonicity and the rest of the zone, so they can't show that a crystal is stable. Against 15 or more crystals' measurements, r²SCAN's and HSE06's highest frequency was typically 2 or 3% off, more if soft. Our DFT code gives the force constants, or VASP the forces on displaced atoms, from which our own scripts take them. The scripts impose the crystal's symmetry and the acoustic sum rule, and find the modes."}, "notes": ["VASP calculated the vibrations at Γ from displacements in BEEF-vdW, for the relaxed crystal."], "values": {"lowest_optical_vibration_at_Γ_in_cm⁻¹": 86, "highest_vibration_at_Γ_without_the_longitudinal_shift_in_cm⁻¹": 239}, "structure": {"cell": {"a": 3.814, "c": 6.663}, "sites": [["Zr", "1a", 0, 0, 0], ["Se", "2d", "1/3", "2/3", 0.2382]], "relaxed_in": "BEEF-vdW", "starting_structure": "a calculated one from the Materials Project"}, "notes_on_the_results": {"notes": ["Optical vibrations at Γ in cm⁻¹, each with the element that has the largest share of its kinetic energy: 86 (×2, 63% Zr), 139 (×2, 100% Se), 185 (100% Se), 239 (63% Zr). In a polar crystal these are the transverse frequencies.", "Each element's frequency in cm⁻¹, if one of its atoms moved in every primitive cell, all in step, with the other atoms held, as a root mean square over sites and directions: Zr 123 and Se 128. That leaves out the forces between an atom and its own copies, the nearest 3.8 Å away, so an atom that moved alone could be far faster. The root mean square of all the frequencies at Γ, with the three acoustic ones as zero, is 127 cm⁻¹."]}, "run_times": {"this_calculation": ["VASP, BEEF-vdW forces in one displaced cell for Γ phonons, 4 runs (3 atoms, 320 k-points): 36 to 64 s each on 16 vCPUs (AMD EPYC), summing to 3.2 min."]}}